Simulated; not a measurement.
{"formula": "CoIr6Pt", "space_group": "C2/m", "property": "relaxed structure and formation energy", "method": {"name": "r²SCAN", "program": "dft", "known_error": "On magnetic metals in our tests, it missed measured formation enthalpies by 0.08 eV per atom and volumes by 2% on average. Its competing phases and elements may have used any of our builds. Put on one zero, their energies agreed within 0.13 meV per atom in nine of ten, but about one magnetic run in fifty ended in another state."}, "notes": ["A learned potential took the relaxation's first steps, and DFT finished it. No distortion of lower symmetry was looked for, except any that an order of spins or orbitals brings, so the crystal may be unstable against one.", "The values with spin–orbit coupling rest on a further run, with no atom moved and the spins started along c. All the others leave it out.", "The hull is built from a list of measured and predicted phases of these elements, in the same method. Most of those were relaxed by a learned potential and then loosely by DFT, which in a few left the potential's cell as it was.", "In our tests the cohesive energies of 22 transition metals missed by 0.4 eV per atom on average, and a compound carries its elements' errors in proportion.", "The states at the Fermi level are averaged over about 0.1 eV.", "A label such as Ir1 counts that element's sites, in the structure's order.", "The formation energy is relative to ferromagnetic fcc Co (lower in r²SCAN than its usual form), fcc Ir and fcc Pt.", "Our list of phases has no other structure of this formula, so none was compared.", "r²SCAN puts the magnetic metals Cr, Fe and Co too low in energy beside many of their compounds, so one that has been made can seem unstable, most of all where that element is among its competing phases. In our tests, the formation energies of CoSb, Co₂P, Zr₂Co, HfCo₂, FeGe, FeSi and Cr₃Si lay about 0.1 to 0.2 eV per atom above measured ones, but those of Pt's alloys with Cr or Fe (CrPt₃, FePt, FePt₃ and Fe₃Pt) lay about as far below.", "r²SCAN can give a metal moments that are too large, or that the real one lacks, and can choose the wrong order."], "structure": {"cell": {"a": 8.542, "b": 3.827, "c": 7.655, "beta": 116.54}, "sites": [["Co", "2a", 0, 0, 0], ["Ir", "4i", 0.245, 0, 0.3668], ["Ir", "4i", 0.2539, 0, 0.8814], ["Ir", "4i", 0.4999, 0, 0.2457], ["Pt", "2c", 0, 0, 0.5]], "relaxed_in": "r²SCAN", "before_relaxation": {"source": "a calculated one from the Alexandria database", "space_group": "C2/m", "cell": {"a": 8.613, "b": 3.846, "c": 7.705, "beta": 116.45}, "sites": [["Co", "2a", 0, 0, 0], ["Ir", "4i", 0.2453, 0, 0.3669], ["Ir", "4i", 0.2543, 0, 0.8816], ["Ir", "4i", 0.4999, 0, 0.2451], ["Pt", "2c", 0, 0, 0.5]]}}, "values": {"formation_energy_eV_per_atom": 0.034, "energy_above_hull_meV_per_atom": 69, "cohesive_energy_eV_per_atom": 6.61, "band_gap_eV": 0.0, "states_at_fermi_level_per_eV_per_atom": 0.94, "unenhanced_sommerfeld_coefficient_mJ_per_K2_per_mol_of_atoms": 2.21, "density_g_per_cm3": 20.88, "volume_Å3_per_atom": 13.99, "magnetic_order": "ferromagnetic", "kind_of_order_is_decided_in_this_method": true, "net_moment_μB_per_formula_unit": 2.51, "formation_energy_with_spin_orbit_eV_per_atom": 0.031, "band_gap_with_spin_orbit_eV": 0.0, "states_at_fermi_level_with_spin_orbit_per_eV_per_atom": 0.94, "dimensions_of_bonding": 3, "is_polar": false, "nearest_neighbours_Å": {"Ir–Ir": 2.64, "Co–Ir": 2.65, "Ir–Pt": 2.71}, "neighbours": {"Co": "12 Ir (2 at 2.65, 8 at 2.68 and 2 at 2.70 Å) [cuboctahedron]", "Ir1": "1 Co at 2.65 Å, 8 Ir at 2.68 to 2.79 Å and 3 Pt (1 at 2.71 and 2 at 2.73 Å) [cuboctahedron]", "Ir2": "8 Ir at 2.64 to 2.72 Å, 3 Co (2 at 2.68 and 1 at 2.70 Å) and 1 Pt at 2.75 Å [cuboctahedron]", "Ir3": "8 Ir at 2.64 to 2.79 Å, 2 Co at 2.68 Å and 2 Pt at 2.73 Å [cuboctahedron]", "Pt": "12 Ir (2 at 2.71, 8 at 2.73 and 2 at 2.75 Å) [cuboctahedron]"}, "shortest_distances_of_other_pairs_Å": {"Co–Co": 3.83, "Pt–Pt": 3.83, "Co–Pt": 3.83}, "lowest_mixture_of_other_formulas": [{"formula": "Ir", "share_of_atoms": 0.75}, {"formula": "CoPt2", "space_group": "I4/mmm", "share_of_atoms": 0.15, "formation_energy_eV_per_atom": -0.152, "structure_is_from": "Alexandria"}, {"formula": "Co3Pt", "space_group": "P6_3/mmc", "share_of_atoms": 0.1, "formation_energy_eV_per_atom": -0.117, "structure_is_from": "the Materials Project"}], "energy_above_that_mixture_meV_per_atom": 69}, "run_times": {"relaxation_and_ground_state": ["The learned potential PET-OMat, first guess at the structure, which DFT may not use (8 atoms): 6 s on 4 vCPUs (AMD EPYC).", "r²SCAN single point, 2 runs (8 atoms): 15 s (98 k-points, spin-polarised) and 16 s (400 k-points, light settings) on 4 vCPUs (AMD EPYC).", "r²SCAN single point, 14 runs (spin-polarised): from 10 s (8 atoms, 400 k-points, light settings) to 85 s (32 atoms, 144 k-points, light settings) on 16 vCPUs, summing to 7.0 min.", "r²SCAN relaxation, 6 runs (spin-polarised): from 21 s (8 atoms, 400 k-points, 6 steps) to 2.3 min (32 atoms, 216 k-points, 4 steps) on 16 vCPUs (AMD EPYC), summing to 6.1 min.", "r²SCAN single point with band energies (8 atoms, 864 k-points, bands at 546 k-points, spin-polarised): 40 s on 16 vCPUs (Intel Xeon).", "r²SCAN single point with density of states (8 atoms, 192 k-points, 1,536-point k-mesh for the density of states, spin-polarised): 21 s on 16 vCPUs (AMD EPYC).", "r²SCAN+SOC single point with density of states (8 atoms, 192 k-points, 1,536-point k-mesh for the density of states): 56 s on 16 vCPUs (AMD EPYC).", "Together these used 4.1 vCPU-hours."]}}